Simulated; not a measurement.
{"formula": "Y4NiCr3O12", "space_group": "P-1", "property": "effective masses", "method": {"name": "r²SCAN+U without spin–orbit coupling or phonons, as the bare bands' conductivity masses, averaged over each edge's carriers at 300 K", "program": "The DFT code and BoltzTraP2 26.3.1"}, "notes": ["A carrier's mass is the harmonic mean over directions.", "The distance to the next band is the least at one k-point, among the states within 0.1 eV of the edge.", "A density-of-states mass is that of one band with both spins which would hold as many carriers.", "The moments are held in their order, which a real crystal may have lost at 300 K. Another order, even of nearly the same energy, can halve or double a heavy mass.", "Values are capped at 50 mₑ. A heavier mass is only rough, and the interpolation's noise can make it far too light.", "These masses can depend strongly on the U, and with the same U two codes differed by a quarter in one of our tests. Real carriers in such a crystal may hop as small polarons, which are left out.", "Coordinates of k are in the reciprocal axes of the conventional cell.", "The remaining notes are on the crystal's structure and ground state.", "In our tests on oxides, the gap in r²SCAN with a U missed measured ones by 0.5 eV on average, and was about as often too wide as too narrow.", "r²SCAN+U can choose the wrong magnetic order, or give one to a crystal that really has none."], "caution": "Some of these results are doubtful; see the notes after them.", "structure": {"cell": {"a": 5.229, "b": 5.537, "c": 7.559, "alpha": 90.14, "beta": 90.08, "gamma": 90.07}, "sites": [["Y", "2i", 0.0172, 0.4274, 0.2495], ["Y", "2i", 0.4836, 0.9336, 0.2505], ["Ni", "1a", 0, 0, 0], ["Cr", "1b", 0, 0, 0.5], ["Cr", "1e", 0.5, 0.5, 0], ["Cr", "1h", 0.5, 0.5, 0.5], ["O", "2i", 0.1075, 0.9632, 0.7473], ["O", "2i", 0.1931, 0.6969, 0.4441], ["O", "2i", 0.203, 0.6828, 0.051], ["O", "2i", 0.3079, 0.1982, 0.4455], ["O", "2i", 0.3217, 0.208, 0.0539], ["O", "2i", 0.3934, 0.4626, 0.7511]], "relaxed_in": "r²SCAN+U (U = 2.4 eV on Ni and 1 eV on Cr)", "starting_structure": "a guess, made by putting other elements into another crystal's structure, and relaxing or resizing it with learned potentials"}, "values": {"electron_mass_mₑ": 3.5, "electron_masses_by_direction_mₑ": {"at 11° from b": 1.3, "at 11° from the normal to the bc plane": 9.7, "along c": "over 50"}, "electron_density_of_states_mass_mₑ": 4.0, "effective_density_of_conduction_states_at_300_K_per_cm3": 2e+20, "conduction_bottom_at": "zone-boundary point k = (0.5, 0, 0)", "distance_to_the_next_conduction_band_of_its_spin_eV": 2.56, "distance_to_the_conduction_bottom_of_the_other_spin_eV": 1.57, "hole_mass_mₑ": 4.4, "hole_masses_by_direction_mₑ": {"at 4° from the normal to the ab plane": 2.3, "at 11° from b": 5.2, "at 10° from the normal to the bc plane": 16}, "hole_density_of_states_mass_mₑ": 5.0, "effective_density_of_valence_states_at_300_K_per_cm3": 2.8e+20, "valence_top_at": "near k = (−0.14, 0.1, 0.04)", "distance_to_the_next_valence_band_of_its_spin_eV": 0.05, "distance_to_the_valence_top_of_the_other_spin_eV": 0.16}, "ground_state": {"method": "r²SCAN+U", "program": "dft", "energy_above_hull_meV_per_atom": 4, "magnetic_order": "ferrimagnetic"}, "notes_on_the_results": {"notes": ["Electrons, whose edge lies at the zone-boundary point k = (0.5, 0, 0): 1.33 mₑ at 11° from b, 9.69 at 11° from the normal to the bc plane and 90 along c, with a harmonic mean of 3.46. Their density-of-states mass, that of one band with both spins which would hold as many carriers as all their valleys do, is 4.01 mₑ. At the edge's own wavevector, the next band of its spin lies 2.69 eV higher. Among the states within 0.1 eV of the edge, that vertical distance falls to about 2.56 eV. The other spin's edge lies about 1.57 eV higher.", "HSE06 puts the conduction bottom at zone-boundary point k = (0.5, 0, −0.5), so the electrons' masses may differ from these.", "HSE06 puts the valence top at zone-boundary point k = (0.5, 0, 0), so the holes' masses may differ from these.", "The gap of these bands, 0.22 eV, is well under HSE06's, 1.57, but HSE06 can overstate the gaps of such compounds, so either may be the nearer.", "The real crystal may be a metal, without these band edges."], "on_the_method": {"known_error": "We have no test on magnets or on bands as narrow as its electrons' and holes', whose masses depend strongly on the functional and the U, and whose real carriers often hop as small polarons."}}, "run_times": {"this_property": ["r²SCAN+U single point with band energies, 6 runs (20 atoms, 196 k-points, spin-polarised): from 32 s (bands at 2 k-points) to 84 s (bands at 320 k-points) on 16 vCPUs (AMD EPYC), summing to 5.4 min.", "BoltzTraP2, band interpolation and Boltzmann transport (20 atoms, 7 bands, 658 irreducible k-points): 14 s on 4 vCPUs (Intel Xeon).", "Together these used 87 vCPU-minutes."]}}